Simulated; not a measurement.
{"formula": "Nb5Cr4Ru", "space_group": "P4/mmm", "property": "magnetic ground state among collinear orders", "method": {"name": "r²SCAN", "program": "dft", "known_error": "On metals of V to Ni other than oxides and halides in our tests, it told rightly whether a magnet has a net moment or is an antiferromagnet in 82 of 96, made strong magnets' net moments 14% too large on average, and gave moments to 13 of 22 that have no magnetic order. Its competing phases and elements may have used any of our builds. Put on one zero, their energies agreed within 0.13 meV per atom in nine of ten, but about one magnetic run in fifty ended in another state."}, "notes": ["The moments are spins alone, and a site's is that within a sphere whose radius is about 0.4 of its atom's shortest bond.", "A label such as Nb1 counts that element's sites, in the structure's order.", "Moments that are too large can reverse the polarisation's sign, as they do in iron.", "r²SCAN puts the magnetic metals Cr, Fe and Co too low in energy beside many of their compounds, so one that has been made can seem unstable, most of all where that element is among its competing phases.", "In our tests r²SCAN made most magnetic metals' net moments too large, a few by over half. A weak moment can be several times too large, and even a large one may not be real."], "caution": "Some of these results are doubtful; see the notes after them.", "values": {"magnetic_order": "ferromagnetic", "kind_of_order_is_decided_in_this_method": false, "net_moment_μB_per_formula_unit": 2.18, "magnetisation_T": 0.17, "site_moments_μB": {"Nb1": -0.4, "Nb2": -0.34, "Nb3": -0.15, "Cr1": 1.23, "Cr2": 0.72}, "spin_polarisation_at_fermi_level_percent": -54, "list_of_orders": [{"order": "parallel spins", "energy_meV_per_magnetic_atom": 0}, {"order": "spins opposed in all of the Cr1–Nb1 pairs at 2.69 Å, none of the Cr1–Cr1 pairs at 3.10 Å and all of the Cr2–Cr2 pairs at 6.26 Å", "energy_meV_per_magnetic_atom": 2.0}, {"order": "spins opposed in 1/5 of the Cr1–Cr1 pairs at 3.10 Å and none of the Cr2–Cr2 pairs at 6.26 Å (no moment on Nb)", "energy_meV_per_magnetic_atom": 9.7}]}, "structure": {"cell": {"a": 3.107, "c": 15.592}, "sites": [["Nb", "1a", 0, 0, 0], ["Nb", "2g", 0, 0, 0.1997], ["Nb", "2g", 0, 0, 0.3953], ["Cr", "2h", 0.5, 0.5, 0.0993], ["Cr", "2h", 0.5, 0.5, 0.2992], ["Ru", "1d", 0.5, 0.5, 0.5]], "relaxed_in": "r²SCAN", "starting_structure": "a guess, made by putting other elements into a known structure and scaling its cell"}, "ground_state": {"method": "r²SCAN", "program": "dft", "energy_above_hull_meV_per_atom": 142}, "notes_on_the_results": {"notes": ["By their coarse meshes of k-points, the list's energies can be several meV off.", "The polarisation is averaged over about 0.1 eV, and is negative since it favours the minority spin.", "The magnetic order is undecided, since the lowest states are too close to rank with confidence. One of them has opposed spins and no net moment, and the values are for another. The opposed moments on Nb are too small to count in the order's name, and over 0.5 μB they would make it ferrimagnetic.", "This is the lowest state found from 35 collinear starts. The list's distances and energies, per Cr, are from rougher runs with fewer k-points, on the structure relaxed from parallel spins. With the full k-points, and relaxed only where that promised a gain, the best other state lies 2.6 meV per Cr higher. The list leaves out further states, from +12.9 up."]}}